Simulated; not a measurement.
{"formula": "Sc6MnP2", "space_group": "P-62m", "property": "magnetocrystalline anisotropy and orbital moments", "method": {"name": "r²SCAN with spin–orbit coupling, in the projected form, by second variation, summed by tetrahedra", "program": "dft", "known_error": "On 20 ferromagnetic metals in our tests, given their measured structures and orders, it had the measured easy direction for 16 and the anisotropy constant within a factor of two for 10, but another order can reverse its sign. r²SCAN has no unique form for spins that can tilt. On 60 random magnets with small cells, in the DFT code but with smearing, older PAW data and coarser k-meshes, the spin–orbit part in its multicollinear form, which we trust less, differed from the projected form's by a median of 21%, and had the other sign for 6. In the projected form, second variation came within 10% of self-consistent runs for 56 of the 58 of those that had both."}, "notes": ["The anisotropy is for 0 K, and includes the dipolar energy. We haven't tested the orbital moments against measurements.", "An element's sites are numbered as they come in the structure.", "The remaining notes are on the crystal's structure and ground state.", "r²SCAN can give a metal moments that are too large, or that the real one lacks, and can choose the wrong order."], "structure": {"cell": {"a": 7.148, "c": 3.98}, "sites": [["Sc", "3f", 0.4143, 0, 0], ["Sc", "3g", 0.7494, 0, 0.5], ["Mn", "1a", 0, 0, 0], ["P", "2d", "1/3", "2/3", 0.5]], "relaxed_in": "r²SCAN", "starting_structure": "a calculated one from the Open Quantum Materials Database"}, "values": {"anisotropy_constant_MJ_per_m3": -0.027, "anisotropy_energy_meV_per_magnetic_atom": -0.03, "easy_plane_at_right_angles_to": "c", "direction_is_clear_of_the_k_point_error": true, "spin_magnetisation_T": 0.1, "orbital_moments_μB": {"spins along c": {"Sc1": -0.006, "Sc2": -0.002, "Mn": 0.009}, "spins along a": {"Sc1": -0.005, "Sc2": -0.003, "Mn": 0.009}}}, "ground_state": {"method": "r²SCAN", "program": "dft", "energy_above_hull_meV_per_atom": 22, "magnetic_order": "ferrimagnetic"}, "notes_on_the_results": {"notes": ["Spin–orbit coupling is added to the collinear state by second variation. In r²SCAN the spin moments within atomic spheres are Sc1 0.47, Sc2 0.42, Mn −3.21 μB. The magnetic atoms are taken to be those of Mn.", "The spins lie in the plane at right angles to c. Along c they cost 0.0300 meV per magnetic atom more, so K = −0.0273 MJ/m³, to within about 0.0048 from the k-points and how they are summed.", "In meV per magnetic atom, the energy along a less that along c is made of −0.0372 from spin–orbit coupling in second variation with smearing, +0.0006 from removing the smearing and +0.0065 from the dipolar fields between the atoms (without a sample's shape). Half the change in each element's spin–orbit energy is Sc −0.0088, Mn −0.0283, P +0.0000. That splits what two elements cause together equally between them, and would add up to the first part if second order were exact.", "Orbital moments are means over a site's atoms, projected on orthogonalised (Löwdin) atomic orbitals, in second variation, and positive where parallel to the atom's spin.", "The anisotropy field 2|K|/M would be 0.68 T, but no field, magnetic hardness or energy product is given as a value where μ₀M is under 0.2 T.", "The dipolar part is summed over the spin density of the run without spin–orbit coupling. It leaves out each atom's field on itself, taking an atom to be all the points that lie nearest to it. With touching spheres as the atoms, it would be +0.0009 meV per magnetic atom, in place of +0.0065.", "In its projected form, r²SCAN sees the spin density only along the direction that is being tested, so a tilt of the spins away from that direction has no exchange field.", "The finest k-mesh has 2,160 points. The directions' energies are summed on it by tetrahedra, which have no smearing but converge more slowly with the k-mesh. The density, the spin and orbital moments and the elements' shares have a Gaussian smearing of 0.1 eV. The PAW data and the cutoff, of 528 eV, are the defaults of the DFT code."]}, "run_times": {"this_property": ["r²SCAN single point (9 atoms, 270 k-points, spin-polarised): 47 s on 4 vCPUs (Intel Xeon).", "NumPy and SciPy, dipolar sum over the spin density: 8 s on 4 vCPUs (Intel Xeon).", "r²SCAN single point with force-theorem magnetic anisotropy, continued from the converged state (9 atoms, 270 k-points, 2,160-point k-mesh for the non-self-consistent bands, spin-polarised): 4.2 min on 4 vCPUs (Intel Xeon).", "Together these used 20 vCPU-minutes."]}}